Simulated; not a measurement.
{"material": "amorphous SiO₂/largely crystalline HfO₂ with an oxide layer of 75% P and 25% Ga", "family": "dipole layers between amorphous silica and largely crystalline hafnia", "design": {"dopant": "P", "codopant": "Ga", "share": 25}, "added_cations_1e14_per_cm2": {"Ga": 1.81, "P": 5.44}, "method": "Learned potentials made this structure. NEP89 quenched the two films, and PET-MAD relaxed them, and then, with every mass set to 25 u, melted the middle of the stack at 5000 K, held it at 3200 K for 4.5 ps, cooled it to 1400 K in 9 ps and then to 100 K, and relaxed it. r²SCAN at 500 eV (PAW, Γ point, dipole correction) then relaxed it for up to 12 steps, towards 0.12 eV/Å. Atoms tagged 0 stayed where the potentials put them, and those tagged 2 moved as one body. The undoped stacks' and crystalline oxides' values were calculated beforehand in the DFT code, with the same PAW files. A threshold shift is the vacuum step of a blank, which is the same stack with a layer of HfO₂, less this stack's. In trials with P alone, no chain of bonds joined the silica to the hafnia in 3 of 16 cells. The shift of such a cell is that of two separate faces with the oxide between them, and not of a bonded gate stack.", "check_against_measurements": "This method missed its check: for six elements, differences between mean shifts were 0.32 V off, where 0.25 was allowed and predicting no change gives 0.44. That supports a large change's direction, and not its size. The other quantities are unchecked. No measured shift was compared for Ga. No measured shift was compared for P.", "limits": "There is no silicon channel, gate metal or fixed charge, and the layer was put at the interface by hand. The potentials have no explicit long-range electrostatics. PET-MAD's energies favour large dipoles more than r²SCAN's do, so it probably exaggerates differences between layers. The slab's free faces can set its gap. The melt's height is fixed by an assumed volume for each oxide, which the added thickness mostly repeats.", "note": "This is one small glass. Its step scatters from glass to glass by 0.6 to 1.2 V, depending on the layer, so only the mean of many is a prediction. A state's shares are as the DFT code divides it among the atoms, and another division would give other shares.", "zero_of_the_shifts": "The blank only adds HfO₂ to HfO₂, which should shift nothing, yet its vacuum step lies 0.26 ± 0.05 V from that of the stack with no layer, for an unknown cause. So the zero of these shifts is unsure by about that much, and those from the blank were mostly more negative than the measured ones.", "threshold_shift_of_all_cells_V": {"mean": -0.287, "standard_error": 0.1, "cells": 124, "mean_from_the_stack_with_no_layer": -0.021}, "r2SCAN": {"vacuum_step_hafnia_less_silica_eV": -0.076, "slab_gap_eV": 3.974, "highest_filled_state_shares": {"Si": 0.0, "O": 0.95, "Hf": 0.05, "P": 0.0, "Ga": 0.0}, "lowest_empty_state_shares": {"Si": 0.18, "O": 0.65, "Hf": 0.03, "P": 0.01, "Ga": 0.13}, "threshold_shift_V": -1.524, "largest_force_left_eV_per_angstrom": 0.195, "dopants": {"Ga": {"effective_coordination_number": 3.84, "oxygen_bond_angstrom": 1.846, "share_of_its_oxygens_on_Si": 0.14, "share_of_its_oxygens_on_Hf": 0.29}, "P": {"effective_coordination_number": 3.91, "oxygen_bond_angstrom": 1.536, "share_of_its_oxygens_on_Si": 0.09, "share_of_its_oxygens_on_Hf": 0.65}}, "Si_O_Si_bridges": 44, "oxygens_on_one_Si": 7, "O_O_bonds": 0}, "structure_from_the_learned_potentials": {"cell_angstrom": [10.5, 10.5, 30.0], "elements": "Si Si Si Si O Si O O O O O O O O Si O Si O O O O Si Si O Si O Si Si O Si O Si O O Si O O Si Si O Si O O O Si O Si O O O O O O O O Si O O O Si O O O O O O Si O O O Si O O O O Hf Hf Hf O O Hf O Hf O Hf O O Hf O O Hf Hf O O Hf Hf O O Hf Hf O O O O Hf O O Hf O Hf O O Hf O O O O O O O Hf O O O O Hf Hf O O O O O Hf Hf O O O O O O O O Hf Hf O O P P O O O O O Ga O O O O O O P Ga P P O O O P O O", "tags": "10110101010010101001100110010000001010010001110011011111001011010101111012222222211112211112212111111122111221212121221211121121221112221212222211111111111111111111111111", "positions_angstrom": [[5.69, 10.244, 11.758], [0.029, 0.477, 6.285], [3.598, 2.002, 11.895], [1.967, 0.453, 9.917], [0.359, 4.674, 5.646], [9.354, 2.967, 11.218], [9.82, 3.483, 7.668], [9.529, 1.398, 11.562], [0.684, 6.24, 7.855], [7.163, 0.338, 12.005], [0.181, 1.954, 5.633], [3.672, 9.9, 7.937], [9.969, 7.82, 9.945], [10.15, 7.222, 5.657], [4.222, 3.988, 9.541], [7.643, 7.976, 5.735], [10.15, 6.482, 9.026], [6.54, 6.491, 7.533], [8.519, 3.264, 5.365], [5.448, 10.245, 10.126], [0.908, 8.083, 12.368], [5.299, 6.483, 8.545], [2.772, 0.63, 7.336], [3.009, 2.84, 13.18], [8.675, 0.023, 11.569], [7.267, 3.893, 7.587], [9.726, 9.904, 8.806], [2.132, 4.194, 13.474], [4.418, 3.445, 8.036], [9.18, 8.419, 6.161], [9.658, 9.838, 5.486], [4.358, 3.107, 6.466], [4.987, 6.878, 5.454], [2.139, 1.494, 8.564], [1.517, 4.557, 10.647], [1.559, 10.446, 6.493], [5.637, 8.736, 12.368], [0.732, 6.16, 6.225], [6.57, 6.749, 5.944], [5.008, 7.925, 9.236], [3.713, 6.039, 6.117], [9.44, 8.628, 7.78], [3.912, 6.239, 7.721], [4.389, 2.954, 10.794], [4.31, 9.386, 9.361], [9.914, 7.274, 14.438], [8.556, 4.02, 8.542], [9.779, 0.637, 7.73], [4.582, 0.801, 12.364], [9.468, 6.323, 11.992], [2.232, 6.563, 5.724], [0.338, 3.49, 10.692], [5.258, 5.274, 9.652], [9.291, 9.431, 12.655], [8.399, 3.184, 9.898], [0.088, 7.193, 11.333], [7.074, 5.351, 5.294], [8.817, 5.601, 8.865], [8.818, 3.809, 12.443], [9.993, 3.36, 6.056], [0.789, 6.021, 10.276], [2.236, 1.422, 11.181], [3.708, 4.437, 5.769], [0.605, 10.143, 9.646], [3.584, 1.677, 6.377], [2.17, 4.969, 12.04], [7.146, 3.866, 5.962], [2.632, 4.367, 9.538], [2.963, 9.664, 10.236], [8.612, 10.032, 9.988], [10.344, 8.572, 13.589], [5.812, 2.971, 5.732], [0.947, 0.435, 21.087], [0.7, 6.725, 24.653], [7.704, 6.725, 24.646], [4.203, 0.106, 23.175], [5.953, 2.771, 24.276], [7.703, 0.108, 23.177], [5.953, 4.241, 22.883], [9.455, 6.77, 22.69], [9.452, 2.77, 24.282], [1.806, 6.735, 18.622], [0.52, 6.897, 17.231], [9.933, 2.432, 16.37], [0.86, 10.044, 19.365], [5.954, 6.769, 22.69], [9.454, 4.242, 22.892], [5.946, 1.948, 20.642], [2.591, 9.025, 19.869], [2.504, 2.645, 16.599], [9.374, 5.274, 13.672], [7.704, 5.356, 23.173], [7.699, 3.918, 24.703], [4.85, 6.988, 14.841], [0.703, 5.358, 23.178], [0.876, 3.378, 17.558], [0.708, 3.059, 21.273], [10.007, 8.593, 19.787], [2.329, 2.182, 20.669], [2.371, 5.633, 20.147], [0.62, 9.614, 14.627], [5.245, 4.532, 15.2], [2.45, 1.522, 22.693], [2.452, 9.494, 22.892], [9.484, 2.315, 20.526], [7.657, 8.08, 20.591], [4.989, 8.387, 20.097], [0.701, 0.108, 23.179], [5.955, 1.518, 22.693], [8.141, 9.723, 19.445], [2.449, 6.772, 22.695], [4.839, 5.629, 12.863], [4.203, 5.357, 23.174], [4.201, 2.835, 20.932], [4.205, 6.723, 24.649], [4.313, 10.116, 18.436], [9.452, 9.493, 22.887], [4.204, 3.916, 24.701], [0.584, 5.814, 21.005], [5.954, 9.49, 22.886], [6.048, 6.73, 20.599], [7.381, 0.307, 20.938], [9.599, 0.638, 19.276], [0.702, 1.476, 24.654], [0.575, 5.101, 16.669], [9.323, 6.813, 20.625], [2.453, 2.77, 24.279], [8.394, 4.029, 15.201], [7.701, 9.167, 24.703], [0.7, 9.168, 24.704], [6.585, 6.26, 18.653], [4.263, 5.73, 20.91], [3.502, 1.128, 17.182], [2.452, 8.021, 24.28], [4.204, 9.165, 24.703], [0.703, 3.918, 24.706], [7.742, 5.617, 21.071], [7.703, 1.476, 24.652], [7.592, 2.959, 20.63], [4.202, 1.474, 24.648], [2.453, 4.243, 22.89], [9.452, 1.521, 22.696], [5.953, 8.019, 24.276], [9.452, 8.02, 24.276], [4.255, 0.169, 20.876], [7.179, 0.398, 18.023], [4.443, 5.58, 14.356], [1.433, 9.263, 15.924], [8.171, 1.482, 14.774], [1.818, 7.784, 15.865], [2.969, 5.158, 14.527], [7.725, 6.348, 16.444], [0.544, 9.307, 17.21], [6.923, 5.186, 15.324], [5.499, 2.159, 18.538], [7.726, 8.391, 17.85], [9.99, 3.332, 18.948], [9.155, 6.448, 18.444], [7.376, 6.139, 13.783], [7.422, 2.641, 16.935], [6.396, 1.538, 17.434], [5.949, 7.192, 13.204], [4.034, 9.535, 19.811], [8.56, 2.507, 15.733], [2.224, 3.932, 19.22], [2.083, 1.19, 18.79], [0.613, 4.243, 13.94], [7.732, 6.878, 17.862], [5.401, 1.182, 16.333], [2.577, 10.247, 16.026]]}, "structure_after_r2SCAN": {"cell_angstrom": [10.5, 10.5, 30.0], "elements": "Si Si Si Si O Si O O O O O O O O Si O Si O O O O Si Si O Si O Si Si O Si O Si O O Si O O Si Si O Si O O O Si O Si O O O O O O O O Si O O O Si O O O O O O Si O O O Si O O O O Hf Hf Hf O O Hf O Hf O Hf O O Hf O O Hf Hf O O Hf Hf O O Hf Hf O O O O Hf O O Hf O Hf O O Hf O O O O O O O Hf O O O O Hf Hf O O O O O Hf Hf O O O O O O O O Hf Hf O O P P O O O O O Ga O O O O O O P Ga P P O O O P O O", "tags": "10110101010010101001100110010000001010010001110011011111001011010101111012222222211112211112212111111122111221212121221211121121221112221212222211111111111111111111111111", "positions_angstrom": [[5.647, 10.38, 11.7], [0.029, 0.477, 6.285], [3.521, 2.075, 11.907], [1.955, 0.469, 9.927], [0.359, 4.674, 5.646], [9.331, 3.062, 11.242], [9.82, 3.483, 7.668], [9.516, 1.484, 11.559], [0.684, 6.24, 7.855], [7.105, 0.517, 11.914], [0.181, 1.954, 5.633], [3.672, 9.9, 7.937], [9.926, 7.868, 9.908], [10.15, 7.222, 5.657], [4.178, 4.024, 9.527], [7.643, 7.976, 5.735], [10.139, 6.505, 9.022], [6.54, 6.491, 7.533], [8.519, 3.264, 5.365], [5.41, 10.34, 10.067], [0.812, 8.219, 12.344], [5.299, 6.483, 8.545], [2.772, 0.63, 7.336], [2.936, 2.907, 13.195], [8.612, 0.145, 11.514], [7.267, 3.893, 7.587], [9.726, 9.904, 8.806], [2.083, 4.283, 13.5], [4.418, 3.445, 8.036], [9.18, 8.419, 6.161], [9.658, 9.838, 5.486], [4.358, 3.107, 6.466], [4.987, 6.878, 5.454], [2.139, 1.494, 8.564], [1.5, 4.636, 10.651], [1.559, 10.446, 6.493], [5.594, 8.875, 12.279], [0.732, 6.16, 6.225], [6.57, 6.749, 5.944], [5.004, 7.938, 9.235], [3.713, 6.039, 6.117], [9.44, 8.628, 7.78], [3.912, 6.239, 7.721], [4.306, 3.003, 10.786], [4.3, 9.4, 9.364], [9.81, 7.424, 14.394], [8.556, 4.02, 8.542], [9.779, 0.637, 7.73], [4.531, 0.892, 12.344], [9.405, 6.406, 11.963], [2.232, 6.563, 5.724], [0.305, 3.585, 10.685], [5.249, 5.277, 9.642], [9.155, 9.517, 12.576], [8.377, 3.217, 9.909], [0.023, 7.282, 11.324], [7.074, 5.351, 5.294], [8.817, 5.601, 8.865], [8.796, 3.915, 12.456], [9.993, 3.36, 6.056], [0.775, 6.106, 10.287], [2.181, 1.455, 11.184], [3.708, 4.437, 5.769], [0.602, 10.147, 9.645], [3.584, 1.677, 6.377], [2.168, 5.018, 12.034], [7.146, 3.866, 5.962], [2.597, 4.445, 9.513], [2.957, 9.684, 10.244], [8.587, 10.115, 9.947], [10.212, 8.714, 13.538], [5.812, 2.971, 5.732], [0.422, 1.279, 20.953], [0.237, 7.548, 24.624], [7.24, 7.547, 24.617], [3.74, 0.928, 23.146], [5.489, 3.593, 24.247], [7.24, 0.93, 23.148], [5.49, 5.064, 22.854], [8.992, 7.592, 22.661], [8.989, 3.592, 24.254], [1.317, 6.979, 18.741], [0.145, 7.248, 17.301], [9.662, 2.678, 16.394], [0.307, 10.72, 19.251], [5.491, 7.591, 22.661], [8.99, 5.064, 22.863], [5.721, 2.834, 20.657], [2.058, 9.744, 19.722], [2.088, 3.078, 16.211], [9.324, 5.415, 13.69], [7.24, 6.178, 23.144], [7.236, 4.74, 24.674], [4.685, 7.245, 14.735], [0.24, 6.18, 23.15], [0.612, 3.807, 17.442], [0.623, 3.955, 21.024], [9.506, 9.288, 19.766], [2.098, 2.714, 20.5], [1.831, 5.796, 20.266], [0.38, 9.819, 14.563], [5.172, 4.835, 15.232], [1.986, 2.344, 22.664], [1.988, 10.316, 22.863], [9.296, 3.025, 20.464], [7.136, 8.799, 20.549], [4.462, 9.143, 20.127], [0.238, 0.93, 23.15], [5.491, 2.341, 22.664], [7.609, 10.388, 19.389], [1.986, 7.595, 22.666], [4.792, 5.781, 12.835], [3.74, 6.179, 23.145], [3.824, 3.572, 20.861], [3.741, 7.545, 24.62], [3.883, 10.891, 18.46], [8.989, 10.315, 22.858], [3.74, 4.738, 24.672], [0.074, 6.513, 21.017], [5.49, 10.313, 22.857], [5.516, 7.454, 20.558], [6.807, 1.074, 20.823], [9.065, 1.318, 19.219], [0.239, 2.298, 24.625], [0.164, 5.518, 16.548], [8.858, 7.523, 20.616], [1.989, 3.592, 24.25], [8.253, 4.346, 15.198], [7.238, 9.989, 24.674], [0.236, 9.99, 24.675], [6.152, 6.934, 18.634], [3.737, 6.415, 20.889], [3.012, 1.598, 16.966], [1.988, 8.843, 24.251], [3.74, 9.987, 24.674], [0.24, 4.741, 24.677], [7.231, 6.376, 21.058], [7.24, 2.298, 24.623], [7.432, 3.715, 20.679], [3.739, 2.296, 24.619], [1.99, 5.065, 22.861], [8.989, 2.344, 22.667], [5.49, 8.841, 24.247], [8.988, 8.842, 24.247], [3.588, 0.904, 20.858], [6.645, 0.855, 17.864], [4.358, 5.798, 14.317], [1.12, 9.578, 15.929], [7.87, 1.806, 14.784], [1.548, 8.12, 16.016], [2.899, 5.328, 14.479], [7.394, 6.845, 16.452], [0.175, 9.758, 17.154], [6.828, 5.544, 15.353], [5.401, 2.895, 18.613], [7.399, 8.961, 17.781], [9.707, 3.951, 18.83], [8.748, 7.007, 18.48], [7.316, 6.38, 13.765], [7.17, 3.096, 16.89], [6.021, 2.151, 17.435], [5.88, 7.367, 13.16], [3.496, 10.26, 19.79], [8.308, 2.814, 15.739], [2.015, 4.301, 18.946], [1.556, 1.774, 18.516], [0.552, 4.375, 13.91], [7.349, 7.455, 17.844], [4.936, 1.969, 16.381], [2.265, 10.572, 15.934]]}, "run_times": ["melt and quench of 2 cells with the learned potential PET-MAD, 64 runs (170 atoms): 2,056 to 5,456 s each on 4 vCPUs (AMD EPYC, Intel Xeon).", "r²SCAN relaxation, 127 runs (170 atoms): 117 to 1,226 s each on 16 vCPUs (AMD EPYC, Intel Xeon).", "HSE06 single point, 4 runs (170 atoms): 515 to 1,251 s each on 16 vCPUs (AMD EPYC, Intel Xeon)."]}